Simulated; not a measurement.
{"formula": "Hf4CoN2", "space_group": "Cmcm", "property": "relaxed structure and formation energy", "method": {"name": "r²SCAN", "program": "dft", "known_error": "On magnetic metals in our tests, it missed measured formation enthalpies by 0.08 eV per atom and volumes by 2% on average. Its competing phases and elements may have used any of our builds. Put on one zero, their energies agreed within 0.13 meV per atom in nine of ten, but about one magnetic run in fifty ended in another state."}, "notes": ["A learned potential took the relaxation's first steps, and DFT finished it. No distortion of lower symmetry was looked for, except any that an order of spins or orbitals brings, so the crystal may be unstable against one.", "The values with spin–orbit coupling rest on a further run, with no atom moved and the spins started along c. All the others leave it out.", "The hull is built from a list of measured and predicted phases of these elements, in the same method. Most of those were relaxed by a learned potential and then loosely by DFT, which in a few left the potential's cell as it was.", "In our tests the cohesive energies of 22 transition metals missed by 0.4 eV per atom on average, and a compound carries its elements' errors in proportion.", "The states at the Fermi level are averaged over about 0.1 eV.", "A label such as Hf1 counts that element's sites, in the structure's order.", "Our list of phases has no other structure of this formula, so none was compared.", "r²SCAN can give a metal moments that are too large, or that the real one lacks, and can choose the wrong order."], "caution": "Some of these results are doubtful; see the notes after them.", "structure": {"cell": {"a": 3.227, "b": 10.876, "c": 11.48}, "sites": [["Hf", "4a", 0, 0, 0], ["Hf", "4c", 0, 0.4325, 0.25], ["Hf", "8f", 0, 0.2693, 0.6128], ["Co", "4c", 0, 0.1117, 0.25], ["N", "8f", 0, 0.3658, 0.0586]], "relaxed_in": "r²SCAN", "before_relaxation": {"source": "a calculated one from the Alexandria database", "space_group": "Cmcm", "cell": {"a": 3.242, "b": 10.866, "c": 11.523}, "sites": [["Hf", "4a", 0, 0, 0], ["Hf", "4c", 0, 0.434, 0.25], ["Hf", "8f", 0, 0.2699, 0.6124], ["Co", "4c", 0, 0.1104, 0.25], ["N", "8f", 0, 0.3655, 0.059]]}}, "values": {"formation_energy_eV_per_atom": -1.27, "energy_above_hull_meV_per_atom": 0, "cohesive_energy_eV_per_atom": 6.95, "band_gap_eV": 0.0, "states_at_fermi_level_per_eV_per_atom": 0.37, "unenhanced_sommerfeld_coefficient_mJ_per_K2_per_mol_of_atoms": 0.88, "density_g_per_cm3": 13.2, "volume_Å3_per_atom": 14.39, "magnetic_order": "antiferromagnetic", "kind_of_order_is_decided_in_this_method": false, "net_moment_μB_per_formula_unit": 0.0, "formation_energy_with_spin_orbit_eV_per_atom": -1.271, "band_gap_with_spin_orbit_eV": 0.0, "states_at_fermi_level_with_spin_orbit_per_eV_per_atom": 0.38, "dimensions_of_bonding": 3, "is_polar": false, "nearest_neighbours_Å": {"Hf–N": 2.23, "Hf–Co": 2.53}, "neighbours": {"Hf1": "4 N at 2.28 Å, 2 Co at 3.12 Å and 12 Hf at 3.20 to 3.37 Å", "Hf2": "2 N at 2.31 Å, 2 Co at 2.53 Å and 10 Hf (4 at 3.15, 2 at 3.23 and 4 at 3.37 Å)", "Hf3": "3 N (1 at 2.23 and 2 at 2.27 Å), 2 Co at 2.60 Å and 10 Hf at 3.08 to 3.25 Å", "Co": "8 Hf (2 at 2.53, 4 at 2.60 and 2 at 3.12 Å)", "N": "6 Hf at 2.23 to 2.31 Å [NHf₆ octahedron, angles 86 to 95°]"}, "shortest_distances_of_other_pairs_Å": {"Co–Co": 3.23}, "lowest_mixture_of_other_formulas": [{"formula": "CoHf6N4", "space_group": "Cmcm", "share_of_atoms": 0.524, "formation_energy_eV_per_atom": -1.504, "structure_is_from": "Alexandria"}, {"formula": "Hf3CoN", "space_group": "Cmcm", "share_of_atoms": 0.476, "formation_energy_eV_per_atom": -1.006, "structure_is_from": "Alexandria"}], "energy_above_that_mixture_meV_per_atom": -3}, "notes_on_the_results": {"notes": ["Through its 4 N, Hf1 shares edges with 4 Hf, and corners with 12 Hf (Hf–N–Hf 92 to 179°). Through its 2 N, Hf2 shares corners with 10 Hf (Hf–N–Hf 87 to 170°). Through its 3 N, Hf3 shares edges with 3 Hf, and corners with 9 Hf (Hf–N–Hf 87 to 179°). That count leaves out Co.", "The formation energy is relative to hcp Hf, ferromagnetic fcc Co (lower in r²SCAN than its usual form) and N₂ molecules.", "The relaxed crystal is itself among the listed phases, one from Alexandria.", "The magnetic order is undecided, since the lowest states are too close to rank with confidence."]}, "run_times": {"relaxation_and_ground_state": ["The learned potential PET-OMat, first guess at the structure, which DFT may not use (14 atoms): 9 s on 4 vCPUs (AMD EPYC).", "r²SCAN single point, 13 runs: from 17 s (14 atoms, 240 k-points, light settings) to 2.8 min (28 atoms, 150 k-points, spin-polarised, light settings) on 4 vCPUs, summing to 16 min.", "r²SCAN single point, 6 runs (spin-polarised): from 27 s (14 atoms, 576 k-points) to 13 min (56 atoms, 144 k-points) on 16 vCPUs, summing to 22 min.", "r²SCAN single point (28 atoms, 288 k-points, spin-polarised): 5 s on one H100 GPU.", "r²SCAN relaxation, 2 runs (spin-polarised): 6 s (14 atoms, 192 k-points, 6 steps) and 10 s (56 atoms, 48 k-points, 5 steps) on one H100 GPU.", "r²SCAN relaxation (14 atoms, 192 k-points, 5 steps): 58 s on 4 vCPUs (Intel Xeon 6975P-C).", "r²SCAN relaxation (14 atoms, 576 k-points, 4 steps): 30 s on 16 vCPUs (AMD EPYC).", "r²SCAN single point, 2 runs (28 atoms, 120 k-points, spin-polarised, light settings): 26 to 67 min each on 4 vCPUs.", "r²SCAN single point with band energies (28 atoms, 288 k-points, bands at 138 k-points, spin-polarised): 1.7 min on 16 vCPUs (AMD EPYC).", "r²SCAN single point with density of states (28 atoms, 48 k-points, 384-point k-mesh for the density of states, spin-polarised): 55 s on 16 vCPUs (Intel Xeon).", "r²SCAN+SOC single point with density of states (28 atoms, 48 k-points, 384-point k-mesh for the density of states): 12 s on one H100 GPU.", "Together these used 14 vCPU-hours and 33 s of an H100."]}}